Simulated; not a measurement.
{"formula": "HfPt4Cu3", "space_group": "I4/mmm", "property": "optical response and colour of a metal", "method": {"name": "r²SCAN", "program": "dft", "known_error": "In our tests on 21 metals, its reflectance near 633 nm missed the measured one by 4 percentage points in the median, but by 19 to 28 in copper, TiN and AuAl₂, and in an earlier test by 38 in VN."}, "notes": ["The spectrum is that of independent particles, without local fields or spin–orbit coupling. The free electrons' damping isn't calculated, but taken as 0.1 eV. The transitions between bands are smeared by 0.1 eV, and their lifetimes, which would smooth peaks and dips, are left out.", "A reflectance is a flat surface's at normal incidence, and the colour is that of its mirror reflection in daylight. They and ε are means over polarisations. The film is free-standing and has that mean ε, and the sunlight is AM1.5G. The sphere is far smaller than the wavelength, and a value for a range is a mean over photon energy. The dip is the lowest clear local minimum from 390 to 750 nm, and its place is only rough.", "r²SCAN puts the filled d bands of Cu too high, so any transitions from them begin too low, in a true metal by some tenths of an eV.", "The lowest plasmon is taken as the first energy at which ε₁ rises through zero with an ε₂ under 2, or under 5 if that zero is sharp."], "structure": {"cell": {"a": 3.991, "c": 14.529}, "sites": [["Hf", "2a", 0, 0, 0], ["Pt", "8g", 0, 0.5, 0.1291], ["Cu", "2b", 0, 0, 0.5], ["Cu", "4e", 0, 0, 0.2527]], "relaxed_in": "r²SCAN", "starting_structure": "a calculated one from the Alexandria database"}, "values": {"unscreened_plasma_energy_of_free_electrons_eV": 4.1, "least_unscreened_plasma_energy_over_polarisations_eV": 3.64, "polarisation_of_plasmon_and_onset": "across c", "lowest_plasmon_eV": null, "interband_onset_eV": null, "reflectance_percent": {"450 nm": 60, "550 nm": 53, "633 nm": 53, "650 nm": 52}, "permittivity_at_633_nm": {"ε1": 4.7, "ε2": 22}, "dip_in_reflectance": {"wavelength_nm": 670, "reflectance_percent": 52}, "interband_ε2": {"0.5 eV": 54, "0.75 eV": 76, "1 eV": 47, "1.25 eV": 30, "1.5 eV": 23, "2 eV": 22, "3 eV": 18, "5 eV": 7.6}, "colour_CIELAB": {"L*": 79, "a*": 1, "b*": -5, "C*": 5}, "sunlight_absorbed_by_an_opaque_piece_percent": 40, "daylight_through_a_10_nm_film_percent": 18, "width_of_hyperbolic_range_eV": 0.0, "absorption_of_a_small_sphere_in_water_um2_per_um3": {"400 to 700 nm": 11, "700 to 1350 nm": 5.1}, "mean_interband_ε2_from_800_to_2500_nm": 47}, "ground_state": {"method": "r²SCAN", "program": "dft", "energy_above_hull_meV_per_atom": 69, "magnetic_order": "none"}, "notes_on_the_results": {"notes": ["The free electrons' plasma energy is 4.10 eV (4.3 across c and 3.6 along c). The plasmon is given for light polarised across c, where the crystal conducts best. That polarisation's ε₁ first rises through zero at 0.56 eV, but with an ε₂ of 58 that is too damped to count as a plasmon. That polarisation has no plasmon up to 24 eV.", "Up to 8 eV, the mean ε₂ of the transitions between bands has local peaks of 80 at 0.8 eV and 26 at 2.4 eV. For light polarised across c, the ε₂ of the transitions between bands is already over 1 at 0.3 eV, the lowest energy that is looked at, so no onset is given.", "At 633 nm, depending on the polarisation, it reflects 51% across c and 55% along c, a contrast of 4 points.", "The absorption of a small sphere of it in water has no strong, clear peak between 0.5 and 5 eV, but rises to 69 μm² per μm³ by 5 eV. The sphere's plasmon needs ε₁ near −3.5 and a small ε₂.", "From 2.42 eV to 2.79 eV, ε₁ is negative for one polarisation and positive for another, and that is the widest of several such stretches. But to count as hyperbolic it has to be larger in size than ε₂ in both, and no such range is 0.05 eV wide. Within that stretch it comes nearest at 2.65 eV, where ε is −4.7 + 24i across c and 5.0 + 25i along c."]}, "run_times": {"this_property": ["r²SCAN single point with independent-particle optics (8 atoms, 512 k-points, 140 bands, k·p interpolation between the k-points): 2.5 min on 4 vCPUs (Intel Xeon)."]}}